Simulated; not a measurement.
{"material": "amorphous Al₄₄Nb₂₉Hf₂₇ oxide", "family": "amorphous high-κ oxides", "design": {"base": "Al", "second": "Hf", "second_percent": 27, "third": "Nb", "third_percent": 29, "fourth": null, "fourth_percent": 0, "nitrogen": 0}, "nominal_atomic_percent": {"Al": 15.04, "Hf": 9.23, "Nb": 9.91, "O": 65.81}, "method": "One cell of this glass, which learned potentials quenched from the melt and DFT then relaxed. One cell's values scatter about the glass's. Springs kept the hot anions from pairing. So fast a quench leaves more disorder than a real glass has, and the composition may really crystallise or unmix. VASP then calculated the cells in r²SCAN+rVV10 at one k-point, without spin. A cell counts as relaxed if no force is over 0.15 eV/Å. A learned potential proposes how the ions follow a strain or a field, and directions in which it slides are pinned. That can leave one cell's modulus a fifth too high. The moduli are Voigt's averages, an upper bound. Neighbours are counted within 1.32 times the cation's usual distance to its three nearest anions, and their means are over the cations. The mean bond length averages each kind of bond's median. The formation energy is from the elements' crystals and molecules, whose runs had their own cutoff and k-meshes, with no correction. The electrons' responses are plain r²SCAN's. The spectrum is of independent electrons on a finer mesh, with the empty bands raised by HSE06's shift. Tauc's line is fitted where α is 30,000 to 200,000 per cm, and no gap is given where it ends well below the cells' lowest transitions. The index is at 633 nm, from ε∞ in a finite field, with that spectrum's dispersion.", "check_against_measurements": {"summary": "Against measurements on dense films and bulk glasses of oxides and oxynitrides, this method's mean error, and its root-mean-square error in a change, were: density 1% low and 5% (45 cases); Young's modulus 18% low and 21% (29 cases); index 1% high and 3% (34 cases); dielectric constant κ 3% low and 37% (76 cases); Tauc gap 13% low and 23% (31 cases, and 1 with no value). Over amorphous materials of all sorts, they were 1% high and 2% for 50 bond lengths, and 1% high and 13% for 53 coordination numbers. No formation energy or thermal conductivity was compared.", "properties": {"density": {"bar": "met", "least_change_taken_as_resolved": "12%"}, "Young's modulus": {"bar": "missed, with an error in a change of 21% (23% among films), against a bar of 11% and 64% for predicting no change", "least_change_taken_as_resolved": "26%"}, "refractive index": {"bar": "missed, with an error in a change of 4.1% among films, against a bar of 3.5% and 19% for predicting no change", "least_change_taken_as_resolved": "7%"}, "dielectric constant κ": {"bar": "missed, with an error in a change of 37% (45% among films), against a bar of 15% and 90% for predicting no change", "least_change_taken_as_resolved": "57%"}, "Tauc gap": {"bar": "missed, with an error in a change of 23%, against a bar of 9% and 39% for predicting no change", "least_change_taken_as_resolved": "26%"}, "mean bond length": {"bar": "missed, with an error in a change of 2.7% among films, against a bar of 2% and 22% for predicting no change", "least_change_taken_as_resolved": "4%"}, "mean coordination number": {"bar": "missed, with an error in a change of 13% (15% among films), against a bar of 10% and 69% for predicting no change", "least_change_taken_as_resolved": "17%"}}}, "atoms_in_the_cell": {"Al": 16, "Hf": 9, "Nb": 10, "O": 67}, "density_g_per_cm3": 5.283, "youngs_modulus_gpa": 116.11, "mean_coordination": 5.514, "mean_bond_length_angstrom": 1.951, "formation_energy_ev_per_atom": -3.203, "bulk_modulus_gpa": 95.471, "shear_modulus_gpa": 44.751, "failures": [], "structure_from_the_learned_potential": {"cubic_cell_side_angstrom": 10.838, "positions_angstrom": {"Al": [[3.785, 8.084, 8.714], [3.845, 4.886, 2.869], [8.405, 1.808, 1.642], [8.865, 9.332, 0.861], [5.718, 3.742, 7.226], [3.138, 2.764, 5.169], [3.496, 2.919, 0.476], [6.666, 6.515, 2.081], [6.599, 5.016, 4.316], [8.869, 7.318, 7.883], [1.198, 7.811, 5.445], [10.309, 9.911, 5.97], [6.892, 9.42, 2.652], [7.204, 5.494, 9.835], [10.076, 10.703, 2.798], [1.319, 9.027, 2.428]], "Hf": [[9.614, 7.442, 3.716], [0.396, 1.834, 5.43], [3.796, 10.077, 0.786], [7.059, 9.338, 5.68], [3.014, 5.543, 6.214], [9.639, 10.311, 8.885], [1.266, 1.956, 2.15], [6.349, 8.377, 10.419], [6.027, 6.77, 7.278]], "Nb": [[10.119, 4.821, 0.603], [6.332, 1.502, 4.273], [4.134, 8.007, 3.821], [9.31, 4.277, 3.597], [2.28, 3.034, 8.211], [7.419, 1.138, 7.161], [10.66, 4.756, 6.78], [0.731, 8.164, 10.108], [1.996, 10.672, 7.563], [6.067, 1.709, 10.211]], "O": [[0.986, 7.804, 3.672], [5.824, 5.172, 5.887], [7.729, 8.057, 1.401], [6.014, 10.398, 4.005], [5.257, 2.997, 0.362], [10.593, 2.965, 3.738], [10.287, 0.182, 4.555], [8.664, 1.205, 8.539], [1.151, 6.296, 6.492], [1.861, 8.855, 0.734], [1.063, 10.77, 2.551], [4.22, 8.514, 10.457], [7.737, 7.55, 6.542], [7.907, 9.647, 10.086], [6.298, 6.284, 0.33], [4.8, 0.373, 10.202], [8.809, 3.647, 1.805], [0.509, 3.487, 0.735], [10.07, 5.747, 2.322], [1.323, 9.478, 6.112], [5.449, 8.089, 5.547], [7.834, 0.687, 5.312], [8.762, 9.881, 6.988], [3.442, 4.481, 4.532], [2.042, 1.377, 8.907], [1.953, 2.027, 4.038], [3.117, 3.622, 9.735], [5.584, 8.274, 8.519], [9.368, 5.658, 7.65], [10.197, 8.159, 5.519], [0.931, 9.991, 8.955], [1.641, 3.765, 6.148], [3.421, 9.62, 7.862], [3.002, 7.368, 5.278], [6.47, 2.54, 6.132], [6.278, 4.979, 8.405], [7.617, 7.056, 9.117], [3.913, 3.65, 7.053], [10.035, 5.553, 4.887], [0.028, 6.516, 10.751], [3.985, 6.541, 7.66], [5.73, 9.753, 1.258], [2.842, 1.294, 0.961], [3.293, 9.37, 2.822], [4.598, 2.058, 4.442], [2.961, 3.765, 1.887], [7.823, 6.095, 3.476], [6.172, 2.356, 8.444], [6.236, 10.612, 7.194], [10.166, 8.911, 2.295], [7.742, 1.591, 0.065], [2.107, 7.581, 9.113], [3.505, 6.624, 2.805], [5.814, 7.845, 2.942], [2.402, 1.49, 6.434], [8.086, 8.81, 4.012], [9.889, 3.125, 6.265], [8.299, 10.59, 2.069], [10.106, 1.374, 1.837], [8.67, 4.661, 10.265], [0.692, 4.06, 8.436], [10.276, 9.688, 10.751], [10.833, 0.526, 7.027], [10.116, 8.248, 8.604], [6.89, 1.897, 2.605], [7.704, 3.643, 4.339], [5.623, 5.102, 2.849]]}}, "structure_relaxed_by_dft": {"cubic_cell_side_angstrom": 10.828, "positions_angstrom": {"Al": [[3.778, 8.079, 8.705], [3.829, 4.892, 2.866], [8.407, 1.795, 1.63], [8.853, 9.313, 0.857], [5.709, 3.726, 7.226], [3.148, 2.765, 5.18], [3.506, 2.918, 0.469], [6.651, 6.51, 2.082], [6.583, 5.008, 4.31], [8.849, 7.312, 7.89], [1.188, 7.794, 5.454], [10.308, 9.913, 5.956], [6.882, 9.414, 2.659], [7.175, 5.484, 9.837], [10.078, 10.684, 2.782], [1.332, 9.007, 2.443]], "Hf": [[9.6, 7.428, 3.72], [0.411, 1.838, 5.41], [3.782, 10.071, 0.798], [7.057, 9.343, 5.678], [3.001, 5.532, 6.214], [9.632, 10.312, 8.891], [1.268, 1.953, 2.144], [6.328, 8.379, 10.419], [6.015, 6.759, 7.279]], "Nb": [[10.106, 4.811, 0.61], [6.336, 1.52, 4.256], [4.14, 8.011, 3.842], [9.312, 4.257, 3.608], [2.269, 3.029, 8.207], [7.444, 1.145, 7.139], [10.636, 4.749, 6.784], [0.723, 8.154, 10.11], [1.998, 10.67, 7.557], [6.078, 1.688, 10.195]], "O": [[0.977, 7.781, 3.679], [5.815, 5.163, 5.886], [7.717, 8.042, 1.396], [6.011, 10.393, 4.01], [5.267, 2.989, 0.347], [10.613, 2.949, 3.704], [10.287, 0.183, 4.537], [8.678, 1.233, 8.53], [1.131, 6.281, 6.498], [1.862, 8.837, 0.742], [1.076, 10.752, 2.542], [4.206, 8.522, 10.445], [7.72, 7.576, 6.557], [7.904, 9.636, 10.07], [6.271, 6.284, 0.335], [4.8, 0.359, 10.185], [8.812, 3.634, 1.812], [0.511, 3.476, 0.727], [10.059, 5.728, 2.338], [1.32, 9.463, 6.112], [5.437, 8.081, 5.54], [7.848, 0.706, 5.28], [8.757, 9.915, 6.972], [3.43, 4.483, 4.527], [2.02, 1.375, 8.914], [1.972, 2.024, 4.036], [3.129, 3.621, 9.713], [5.573, 8.27, 8.514], [9.323, 5.654, 7.623], [10.177, 8.156, 5.525], [0.929, 9.981, 8.951], [1.628, 3.759, 6.141], [3.416, 9.602, 7.832], [2.989, 7.347, 5.282], [6.475, 2.544, 6.122], [6.26, 4.967, 8.404], [7.595, 7.044, 9.115], [3.908, 3.636, 7.026], [10.027, 5.55, 4.882], [0.006, 6.518, 10.758], [3.973, 6.534, 7.659], [5.721, 9.744, 1.265], [2.856, 1.29, 0.954], [3.286, 9.366, 2.836], [4.607, 2.085, 4.423], [2.958, 3.761, 1.88], [7.811, 6.083, 3.478], [6.18, 2.343, 8.429], [6.241, 10.617, 7.178], [10.16, 8.889, 2.293], [7.76, 1.559, 0.05], [2.102, 7.583, 9.113], [3.503, 6.632, 2.817], [5.809, 7.839, 2.94], [2.423, 1.494, 6.435], [8.072, 8.797, 4.008], [9.864, 3.129, 6.209], [8.298, 10.568, 2.07], [10.105, 1.364, 1.824], [8.651, 4.671, 10.271], [0.668, 4.055, 8.431], [10.274, 9.685, 10.755], [0.017, 0.536, 7.008], [10.092, 8.25, 8.601], [6.89, 1.883, 2.576], [7.68, 3.628, 4.316], [5.608, 5.101, 2.845]]}}, "run_times": ["melt and quench on the learned potential PET-MAD-S 1.6 (with VASP's single points, to correct its pressure), 6 runs (97 to 103 atoms): 3,632 to 4,290 s each on 4 vCPUs (Intel Xeon).", "r²SCAN+rVV10 relaxation in VASP, 6 runs (97 to 103 atoms): 368 to 668 s each on 16 vCPUs (AMD EPYC, Intel Xeon).", "r²SCAN response to a field in VASP, 4 runs (97 to 103 atoms): 1,096 to 1,608 s each on 16 vCPUs (AMD EPYC, Intel Xeon).", "r²SCAN+rVV10 force constants in VASP, 4 runs (97 to 103 atoms): 484 to 662 s each on 16 vCPUs (Intel Xeon).", "r²SCAN+rVV10 elastic constants in VASP, 6 runs (97 to 103 atoms): 621 to 1,535 s each on 16 vCPUs (AMD EPYC, Intel Xeon).", "HSE06 levels in VASP, 4 runs (97 to 103 atoms): 145 to 251 s each on 16 vCPUs (AMD EPYC, Intel Xeon).", "r²SCAN optical spectrum in VASP, 4 runs (97 to 103 atoms): 485 to 866 s each on 16 vCPUs (AMD EPYC, Intel Xeon)."]}